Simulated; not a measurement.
{"formula": "Ba2YInS5", "space_group": "Cmc2_1", "property": "Pockels effect", "method": {"name": "r²SCAN perturbation theory for χ⁽²⁾, the Raman tensors and the Born charges, and r²SCAN+rVV10 finite displacements for the vibrations at Γ, in a clamped cell at 0 K and at low optical frequency", "program": "The DFT code, with our own scripts for combining those by Veithen, Gonze and Ghosez's formula", "known_error": "In our tests on ten bulk crystals with gaps over 1.5 eV in r²SCAN, a main entry was typically 16% from the measured one and 0.6 to 1.3 times it, but three or four times off against films of AlN and GaN, and other entries were rougher."}, "notes": ["r is in Voigt's notation, with x, y and z along a, b and c. Symmetry gives the entries that aren't listed, and all change sign in the inverted crystal.", "Each largest value is over all polarisations of the light and directions of the field. The field's sense, which isn't given, is the one that makes r positive, and its parts' signs follow that.", "A field E changes the refractive index n by −n³rE/2.", "The remaining notes are on the crystal's structure and ground state.", "The gap in r²SCAN+rVV10 is typically 20 to 30% too narrow, by our tests."], "values": {"largest_r_pm_per_V": 1.85, "largest_n3r_pm_per_V": 23.4, "largest_n3r_over_the_permittivity_along_the_field_pm_per_V": 1.89, "of_the_largest_r": {"light_polarised": "at θ = 56° from z and φ = 0° from x", "field": "at θ = 55° from z and φ = 0° from x", "electrons_part_pm_per_V": 1.41, "ions_part_pm_per_V": 0.44, "clamped_permittivity_along_the_field": 12.5, "vibrations_that_give_most": [{"frequency_cm-1": 180, "part_pm_per_V": 0.79, "kinetic_energy": "82% on S and 12% on Y"}]}, "of_the_largest_n3r_over_the_permittivity": {"light_polarised": "at θ = 63° from z and φ = 0° from x", "field": "at θ = 41° from z and φ = 0° from x", "refractive_index": 2.335, "r_pm_per_V": 1.82, "electrons_part_pm_per_V": 1.37, "ions_part_pm_per_V": 0.45, "clamped_permittivity_along_the_field": 12.2, "vibrations_that_give_most": [{"frequency_cm-1": 180, "part_pm_per_V": 0.55, "kinetic_energy": "82% on S and 12% on Y"}, {"frequency_cm-1": 275, "part_pm_per_V": -0.39, "kinetic_energy": "86% on S and 12% on In"}]}, "r_pm_per_V": {"r13": 1.65, "r51": 1.64, "r23": -0.81, "r42": -0.63, "r33": -0.29}, "electrons_parts_pm_per_V": {"r13": 1.23, "r51": 1.29, "r23": -0.18, "r42": -0.18, "r33": -0.33}, "ions_parts_pm_per_V": {"r13": 0.43, "r51": 0.35, "r23": -0.63, "r42": -0.45, "r33": 0.05}, "refractive_indices_for_light_polarised": {"along a": 2.349, "along b": 2.296, "along c": 2.285}}, "structure": {"cell": {"a": 4.12, "b": 17.97, "c": 12.887}, "sites": [["Ba", "4a", 0, 0.115, 0], ["Ba", "4a", 0, 0.1343, 0.3705], ["Y", "4a", 0, 0.2121, 0.6645], ["In", "4a", 0, 0.4518, 0.2411], ["S", "4a", 0, 0.0508, 0.6323], ["S", "4a", 0, 0.2893, 0.0269], ["S", "4a", 0, 0.3154, 0.3087], ["S", "4a", 0, 0.3581, 0.6821], ["S", "4a", 0, 0.4944, 0.9116]], "relaxed_in": "r²SCAN+rVV10", "starting_structure": "a calculated one from the Alexandria database"}, "ground_state": {"method": "r²SCAN+rVV10", "program": "dft", "energy_above_hull_meV_per_atom": 5, "magnetic_order": "none"}, "notes_on_the_results": {"notes": ["The electrons' response keeps r²SCAN's own gap, which is about 2.2 eV on its k-mesh, though a mesh can miss the band edges. The cell is clamped, as above its acoustic resonances, so the part that a piezoelectric strain adds is left out.", "The product n³r is largest for about the same light and field as r."]}, "run_times": {"this_property": ["r²SCAN DFPT Raman tensors and χ⁽²⁾ with their ground state (18 atoms, 20 k-points, 160-point k-mesh for the density and further k-points of its own for the field's response): 4.5 min on 16 vCPUs (Intel Xeon).", "r²SCAN+rVV10 finite-difference Γ-point phonons with their ground state (18 atoms, 40 k-points): 2.8 min on 16 vCPUs (AMD EPYC).", "r²SCAN DFPT permittivity and Born charges with their ground state (18 atoms, 40 k-points, further k-points of its own for the field's response): 37 s on 16 vCPUs (AMD EPYC).", "Together these used 2.1 vCPU-hours."]}}